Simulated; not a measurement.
{"formula": "Cd3TeS2", "space_group": "Fdd2", "property": "point defect", "of": {"defect": "N on Te's site"}, "method": {"name": "r²SCAN+rVV10 supercell at one k-point, searched from several starting structures in PBEsol, corrected for its size, and set against HSE06's band edges", "program": "VASP 6.6.1, with our DFT code for the band edges and the permittivity, and pydefect 0.10.1 for the correction", "known_error": "Twenty-four acceptors' levels were 0.26 eV from measured ones on average, and mostly too deep, and localised holes were up to 0.8 eV too deep; formation energies were 0.5 eV off for Schottky and Frenkel pairs, nearly all in halides, and a like calculation of neutral oxygen vacancies was 0.8 eV off."}, "notes": ["Charges from +1 to −1 were calculated, in a supercell of 72 atoms whose images lie 12.1 Å apart. There, at one mean-value k-point, away from Γ, VASP relaxed ten defect structures with PBEsol, and then, with r²SCAN+rVV10, the best at each charge that the defect held. A relaxation stops, often at its first step in the second functional, once it is predicted to gain under 4 meV more in the first or 8 meV in the second, and that gain is counted. One that runs out of steps may have up to 50 meV left. The size correction (after Kumagai and Oba) uses a static permittivity of 9.8 to 9.9 by axis.", "N₂ is taken as no richer than at 1000 K and 1 bar, and all else is at 0 K.", "Only the nearest neighbours are listed, so longer bonds may be left out.", "The remaining notes are on the crystal's structure and ground state.", "Without spin–orbit coupling, a narrow gap in r²SCAN+rVV10 of a compound of Sb, Te, Hg or Tl can be too wide as well as too narrow."], "caution": "Some of these results are doubtful; see the notes after them.", "values": {"host_band_gap_eV": 1.67, "stable_charges": [0, -1], "further_charges_may_be_stable": true, "transition_levels": [{"charges": "0/-1", "above_valence_band_eV": 0.21, "below_conduction_band_eV": 1.47}], "formation_energy_with_fermi_level_at_valence_band_top_eV": {"+1": 4.19, "0": 3.5, "-1": 3.71}, "formation_energy_with_fermi_level_in_mid_gap_eV": 2.87, "growth_for_these_energies": {"favours_the_defect": "most", "chemical_potentials_from_elements_at_0_K_eV": {"N": -1.03, "Te": -1.03}, "in_equilibrium_with": ["the phases into which the crystal would decompose, in its place", "elemental Cd", "N₂ gas at 1000 K and 1 bar", "solid CdTe from the Materials Project"]}, "unpaired_electrons": {"0": 1, "-1": 0}}, "structure": {"cell": {"a": 8.579, "b": 25.74, "c": 12.114}, "sites": [["Cd", "16b", 0.0005, 0.2406, 0], ["Cd", "16b", 0.0184, 0.4186, 0.5164], ["Cd", "16b", 0.0182, 0.0783, 0.511], ["Te", "16b", 0.0017, 0.3295, 0.1331], ["S", "8a", 0, 0, 0.1355], ["S", "8a", 0, 0, 0.6361], ["S", "16b", 0.0006, 0.164, 0.1334]], "relaxed_in": "r²SCAN+rVV10", "starting_structure": "a calculated one from the Alexandria database"}, "ground_state": {"method": "r²SCAN+rVV10", "program": "our DFT code", "energy_above_hull_meV_per_atom": 23, "magnetic_order": "none"}, "notes_on_the_results": {"notes": ["Aligned by the mean electrostatic potential, HSE06's valence-band top lies 0.28 eV below r²SCAN+rVV10's, and its conduction-band bottom 0.22 eV above r²SCAN+rVV10's, whose gap is 1.17 eV with the supercell's settings. These values leave out spin–orbit coupling, which narrows the ground state's gap by 0.10 eV. Unless it is said below, a deep level stays put while those edges move, so its depth changes by that edge's shift.", "At the level (0/−1) the hole is localised on a single N (one with 4 Cd neighbours), though it is at the point of spreading. Its energy is taken from the orbital that it empties, in the distorted cell with that orbital filled, since r²SCAN would spread it out, and moves with the valence-band top from r²SCAN to HSE06. In our tests holes that spread this far over their neighbours came out 0.2 to 0.3 eV too deep in a cell of the usual size. So this acceptor may really be shallow. It isn't known whether the defect can turn positive, since no starting structure put a second hole into the first one's distortion.", "At a charge of −1, it has 4 Cd at 2.19 Å, where Te had 4 Cd at 2.80 Å. At a charge of 0 the defect has the localised hole. 38% of its orbital is on one N, with 8% on one Te and 6% on one Cd nearby. The N's 4 bonds to Cd, of 2.19 Å, lengthen by between 0.06 and 0.08 Å.", "At a charge of +1 it or the atoms near it can rearrange, but the best such structure that was found misses being stable by 0.69 eV where it comes nearest: it has 4 Cd at 2.12 to 2.19 Å, where Te had 4 Cd at 2.80 Å, and 2 S atoms have moved 1.1 Å off their sites, and two S have formed a bond of 2.12 Å.", "These energies put the crystal 23 meV per atom above its competing phases of other formulas, which is within the functional's error, so it is taken as level with them, which narrows the chemical potentials' range or fixes them.", "The following capture's numbers are only for information, and aren't settled, since the carrier is loosely trapped, and in GaN such a one's emission came out 0.8 eV too low. At a charge of 0 the defect can capture an electron from the conduction-band bottom, which frees 1.47 eV. The atoms then move, by 3.8 amu^½ Å in mass-weighted distance, and give 0.28 eV to phonons, so the emission peaks at 1.18 eV. Of that relaxation, 0.08 eV is the correction for the cell's size, mostly for the ions' polarisation beyond it. The motion and its forces are only those within the cell. By the forces that set off that motion, the phonons' mean energy is 23 meV, and so the Huang–Rhys factor is 12. That makes the band 0.19 eV wide at half its height in the cold, and 0.29 eV at 300 K. The two states' parabolas cross 1.2 eV up, which is the classical barrier to capture without light. Any error in HSE06's gap passes into these energies."]}, "run_times": {"this_property": ["Our DFT code, r²SCAN single point (24 atoms, 15 k-points): 34 s on 4 vCPUs (AMD EPYC).", "Our DFT code, r²SCAN single point (24 atoms, 75 k-points): 25 s on 16 vCPUs (AMD EPYC).", "Our DFT code, r²SCAN single point with band energies (24 atoms, 15 k-points, bands at 33 k-points): 31 s on 16 vCPUs (AMD EPYC).", "Our DFT code, r²SCAN single point with band energies (24 atoms, 15 k-points, bands at 4 k-points): 37 s on 4 vCPUs (AMD EPYC).", "Our DFT code, HSE06 single point (24 atoms, 32 k-points): 5.4 min on 32 vCPUs (AMD EPYC).", "Our DFT code, r²SCAN single point with band energies (24 atoms, 32 k-points, bands at 4 k-points): 42 s on 4 vCPUs (AMD EPYC).", "Our DFT code, r²SCAN DFPT Γ-point phonons, permittivity and Born charges with their ground state (24 atoms, 48 k-points, further k-points of its own for the field's response): 7.0 min on 16 vCPUs (AMD EPYC).", "pydefect, finite-size charge corrections, 12 runs: 2 to 3 s each on 4 vCPUs (Intel Xeon), summing to 25 s.", "Its runs, timed or not, include those on the perfect crystal, and any on an element, but not those behind its hull of competing phases."]}}